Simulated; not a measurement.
{"formula": "Pd4SnTe", "space_group": "Cmcm", "property": "optical response and colour of a metal", "method": {"name": "r²SCAN", "program": "dft", "known_error": "In our tests on 21 metals, its reflectance near 633 nm missed the measured one by 4 percentage points in the median, but by 19 to 28 in copper, TiN and AuAl₂, and in an earlier test by 38 in VN."}, "notes": ["The spectrum is that of independent particles, without local fields or spin–orbit coupling. The free electrons' damping isn't calculated, but taken as 0.1 eV. The transitions between bands are smeared by 0.1 eV, and their lifetimes, which would smooth peaks and dips, are left out.", "A reflectance is a flat surface's at normal incidence, and the colour is that of its mirror reflection in daylight. They and ε are means over polarisations. The film is free-standing and has that mean ε, and the sunlight is AM1.5G. The sphere is far smaller than the wavelength, and a value for a range is a mean over photon energy.", "The lowest plasmon is taken as the first energy at which ε₁ rises through zero with an ε₂ under 2, or under 5 if that zero is sharp. The strongest peak of energy loss can lie far higher. Over 8 eV ε₁ often grazes zero, so the plasmon can be many eV wide, and another zero could have counted. Its energy hasn't been tested against measurement."], "structure": {"cell": {"a": 4.048, "b": 14.595, "c": 7.262}, "sites": [["Pd", "4a", 0, 0, 0], ["Pd", "4c", 0, 0.1535, 0.25], ["Pd", "8f", 0, 0.3601, 0.0508], ["Sn", "4c", 0, 0.5229, 0.25], ["Te", "4c", 0, 0.7826, 0.25]], "relaxed_in": "r²SCAN", "starting_structure": "a calculated one from the Alexandria database"}, "values": {"unscreened_plasma_energy_of_free_electrons_eV": 3.43, "least_unscreened_plasma_energy_over_polarisations_eV": 3.23, "polarisation_of_plasmon_and_onset": "along a", "lowest_plasmon_eV": 12.92, "interband_onset_eV": null, "reflectance_percent": {"450 nm": 49, "550 nm": 53, "633 nm": 59, "650 nm": 61}, "permittivity_at_633_nm": {"ε1": -6.4, "ε2": 16}, "interband_ε2": {"0.5 eV": 68, "0.75 eV": 74, "1 eV": 52, "1.25 eV": 37, "1.5 eV": 26, "2 eV": 15, "3 eV": 11, "5 eV": 7.1}, "plasmonic_quality_−ε1/ε2_at_633_nm": 0.4, "colour_CIELAB": {"L*": 78, "a*": 4, "b*": 5, "C*": 6}, "sunlight_absorbed_by_an_opaque_piece_percent": 38, "daylight_through_a_10_nm_film_percent": 31, "width_of_hyperbolic_range_eV": 0.0, "absorption_of_a_small_sphere_in_water_um2_per_um3": {"400 to 700 nm": 20, "700 to 1350 nm": 4.5}, "mean_interband_ε2_from_800_to_2500_nm": 52}, "ground_state": {"method": "r²SCAN", "program": "dft", "energy_above_hull_meV_per_atom": 100, "magnetic_order": "none"}, "notes_on_the_results": {"notes": ["The free electrons' plasma energy is 3.43 eV (3.6 along a, 3.4 along b and 3.2 along c). The plasmon is given for light polarised along a, where the crystal conducts best. That polarisation's ε₁ first rises through zero at 0.42 eV, but with an ε₂ of 74 that is too damped to count as a plasmon. The lowest zero that is sharp, or has little loss, is the plasmon at 12.92 eV.", "Up to 8 eV, the mean ε₂ of the transitions between bands has a local peak of 75 at 0.7 eV. For light polarised along a, the ε₂ of the transitions between bands is already over 1 at 0.3 eV, the lowest energy that is looked at, so no onset is given. A clear window, in which it stays under 1 just above the plasmon, is looked for only where the plasmon lies under 5 eV.", "At 633 nm, depending on the polarisation, it reflects 58% along a, 61% along b and 59% along c, a contrast of 3 points.", "The absorption of a small sphere of it in water has no strong, clear peak between 0.5 and 5 eV, but rises to 61 μm² per μm³ by 5 eV. The sphere's plasmon needs ε₁ near −3.5 and a small ε₂.", "From 7.01 eV to 8 eV, the highest that is looked at, ε₁ is negative for one polarisation and positive for another, and that is the widest of several such stretches. But to count as hyperbolic it has to be larger in size than ε₂ in both, and no such range is 0.05 eV wide. Within that stretch it comes nearest at 7.24 eV, where ε is −1.0 + 4.8i along a, −0.63 + 4.7i along b and 0.47 + 4.5i along c."]}, "run_times": {"this_property": ["r²SCAN single point with independent-particle optics (12 atoms, 270 k-points, 208 bands, k·p interpolation between the k-points): 5.8 min on 4 vCPUs (Intel Xeon)."]}}